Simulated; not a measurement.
{"formula": "Sr4NiRe2O12", "space_group": "R-3m", "property": "lattice thermal conductivity", "of": {"temperature_K": 300}, "method": {"name": "harmonic phonons by finite displacements in r²SCAN+U", "program": "Our DFT code for the forces and phonopy 4.13 for the interpolation, with our own scripts for the force constants and sums", "known_error": "In our tests of r²SCAN, 11 of 136 crystals with a measured structure had an imaginary mode, and in 7 crystals whose lowest mode was at 20i to 73i cm⁻¹, VASP's lay within 9 cm⁻¹ of it."}, "notes": ["The values leave out spin–orbit coupling.", "The remaining notes are on the crystal's structure and ground state.", "In our tests on oxides of divalent Mn or Ni, the gap in r²SCAN with a U was mostly too narrow, by up to 1.8 eV.", "With spin–orbit coupling a gap in r²SCAN+U is usually too narrow, so it needn't be nearer the real one than the gap without.", "r²SCAN+U can choose the wrong magnetic order, or give one to a crystal that really has none."], "caution": "Some of these results are doubtful; see the notes after them.", "structure": {"cell": {"a": 5.525, "c": 26.781}, "sites": [["Sr", "6c", 0, 0, 0.1319], ["Sr", "6c", 0, 0, 0.292], ["Ni", "3a", 0, 0, 0], ["Re", "6c", 0, 0, 0.4206], ["O", "18h", 0.1594, 0.8406, 0.6231], ["O", "18h", 0.1622, 0.8378, 0.4563]], "relaxed_in": "r²SCAN+U (U = 2.4 eV on Ni)", "starting_structure": "a calculated one from the Open Quantum Materials Database"}, "values": {"conductivity_W_per_m_K": null}, "ground_state": {"method": "r²SCAN+U", "program": "our DFT code", "energy_above_hull_meV_per_atom": 0, "magnetic_order": "ferromagnetic", "kind_of_order_is_decided_in_this_method": false}, "notes_on_the_results": {"notes": ["No conductivity was calculated, since the Boltzmann equation needs every phonon to be real.", "There are imaginary modes at 3 of the 4 wavevectors that were calculated. The lowest calculated mode is 98i cm⁻¹ at Γ. It has 100% of its kinetic energy on O, and moves the atoms mostly perpendicular to c. O moves furthest. So the crystal would distort at 0 K, unless zero-point motion prevents it. Heat can make such a structure stable, which harmonic phonons can't show.", "The remaining notes are on the crystal's structure and ground state.", "The magnetic order is undecided, since the lowest states are too close to rank with confidence."]}, "run_times": {"this_property": ["Our DFT code, r²SCAN+U single point (19 atoms, 128 k-points, spin-polarised): 28 s on 4 vCPUs (AMD EPYC).", "Our DFT code, r²SCAN+U single point, 60 runs (spin-polarised): from 26 s (19 atoms, 128 k-points) to 92 s (38 atoms, 64 k-points) on 16 vCPUs (AMD EPYC), summing to 65 min.", "Our DFT code, PBEsol+U single point, 2 runs (19 atoms, spin-polarised): 10 s (49 k-points) and 19 s (196 k-points) on 4 vCPUs (AMD EPYC).", "Our DFT code, PBEsol+U relaxation (19 atoms, 49 k-points, spin-polarised, 6 steps): 16 s on 4 vCPUs (AMD EPYC).", "Our DFT code, PBEsol+U single point with band energies, 3 runs (19 atoms, 196 k-points, spin-polarised): from 11 s (bands at 36 k-points) to 12 s (bands at 11 k-points) on 16 vCPUs (AMD EPYC), summing to 34 s.", "Our DFT code, PBEsol+U DFPT permittivity and Born charges with their ground state (19 atoms, 64 k-points, further k-points of its own for the field's response, spin-polarised): 33 s on 16 vCPUs (AMD EPYC).", "phonopy, phonon spectrum and thermal properties from given force constants (19 atoms): 6 s on 4 vCPUs (AMD EPYC).", "phonopy, phonon density of states from given force constants (19 atoms): 4 s on 4 vCPUs (AMD EPYC).", "Together these used 18 vCPU-hours."]}}